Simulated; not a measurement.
{"formula": "V5Ga5Al2", "space_group": "C2/m", "property": "Bader charges", "method": {"name": "r²SCAN, with Bader's analysis of the density", "program": "our DFT code", "known_error": "In our tests on over 100 crystals, our DFT code's and VASP's mean charges of an element differed by 0.01 e in the median, and by about 0.3 e at most, in perchlorates, where our DFT code's match a calculation with all the electrons."}, "notes": ["Sites are numbered by element in the order of the structure's list, and are given only where an element's atoms differ by 0.05 e or more.", "A Bader charge is not an oxidation state: in a salt it's usually smaller, and in an alloy it also counts how the atoms share the space.", "Our own script averages the atoms' charges, and gives any maximum of the density on a bond between two like atoms of a non-metal or metalloid to those atoms.", "Electrons between the atoms, as in an electride, count as an atom's unless the density has a maximum there.", "The remaining notes are on the crystal's structure and ground state.", "r²SCAN can give a metal moments that are too large, or that the real one lacks, and can choose the wrong order.", "r²SCAN's large moments on V made several metals' volumes over 5% too large in our tests."], "structure": {"cell": {"a": 9.508, "b": 4.505, "c": 8.614, "beta": 108.08}, "sites": [["V", "2a", 0, 0, 0], ["V", "4i", 0.2366, 0, 0.9124], ["V", "4i", 0.2608, 0, 0.5866], ["Ga", "2d", 0, 0.5, 0.5], ["Ga", "4i", 0.2472, 0, 0.248], ["Ga", "4i", 0.4875, 0, 0.1519], ["Al", "4i", 0.0063, 0, 0.337]], "relaxed_in": "r²SCAN", "starting_structure": "a calculated one from the Alexandria database"}, "values": {"mean_charges_e": {"V": 0.48, "Ga": -0.69, "Al": 0.52}, "charges_of_unlike_sites_e": {"V1": 0.58, "V2": 0.44, "V3": 0.47, "Ga1": -0.77, "Ga2": -0.68, "Ga3": -0.66}, "mean_basin_volumes_Å3": {"V": 12.8, "Ga": 17.3, "Al": 12.5}}, "ground_state": {"method": "r²SCAN", "program": "our DFT code", "energy_above_hull_meV_per_atom": 103, "magnetic_order": "antiferromagnetic"}, "run_times": {"this_property": ["Our DFT code, r²SCAN single point with Bader charges (24 atoms, 270 k-points, spin-polarised): 3.6 min on 16 vCPUs (Intel Xeon)."]}}